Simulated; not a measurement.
{"formula": "SrTcBr6", "space_group": "C2/m", "property": "Bader charges", "method": {"name": "r²SCAN+rVV10, with Bader's analysis of the density", "program": "our DFT code", "known_error": "In our tests on over 100 crystals, our DFT code's and VASP's mean charges of an element differed by 0.01 e in the median, and by about 0.3 e at most, in perchlorates, where our DFT code's match a calculation with all the electrons."}, "notes": ["A Bader charge is not an oxidation state: in a salt it's usually smaller, and in an alloy it also counts how the atoms share the space.", "Our own script averages the atoms' charges, and gives any maximum of the density on a bond between two like atoms of a non-metal or metalloid to those atoms.", "The remaining notes are on the crystal's structure and ground state.", "Without a U, the gap in r²SCAN+rVV10 of a compound with moments on an open d shell can be several times too narrow.", "r²SCAN+rVV10 can choose the wrong magnetic order, or give one to a crystal that really has none."], "structure": {"cell": {"a": 7.127, "b": 11.078, "c": 6.644, "beta": 105.92}, "sites": [["Sr", "2a", 0, 0, 0], ["Tc", "2d", 0, 0.5, 0.5], ["Br", "4i", 0.2455, 0, 0.6934], ["Br", "8j", 0.1837, 0.3356, 0.738]], "relaxed_in": "r²SCAN+rVV10", "starting_structure": "a calculated one from the Alexandria database"}, "values": {"mean_charges_e": {"Sr": 1.61, "Tc": 1.44, "Br": -0.51}, "mean_basin_volumes_Å3": {"Sr": 20.0, "Tc": 13.8, "Br": 36.4}}, "ground_state": {"method": "r²SCAN+rVV10", "program": "our DFT code", "energy_above_hull_meV_per_atom": 62, "magnetic_order": "antiferromagnetic"}, "run_times": {"this_property": ["Our DFT code, r²SCAN+rVV10 single point with Bader charges (16 atoms, 96 k-points, spin-polarised): 60 s on 16 vCPUs (Intel Xeon)."]}}